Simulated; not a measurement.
{"material": "amorphous Sc₀.₉Al₀.₁O₁.₅ on Ge", "family": "amorphous insulators on silicon, germanium and other cubic channels", "design": {"channel": "Ge", "host": "Sc", "guest": "Al", "share": 0.1, "nitrogen": 0}, "what": "one cell of amorphous Sc₀.₉Al₀.₁O₁.₅", "formula": "Al4Sc38O63", "method": "Quenched from the melt with the learned potential PET-MAD, which also gave the vibrations, and relaxed with its cell in r²SCAN (our DFT code). The gap with vibrations is from one snapshot, so its difference from the gap at rest is noisy. A gap is at Γ. It passes over one filled level for every 20 anions, and up to as many empty ones that are spread over fewer than ten atoms. Our DFT code is version 0.2.0, and VASP is version 6.6.1, in our patched build r10. PET-MAD gives forces in two ways, as the gradient of its energy and by a quicker direct prediction, which needn't agree with it. This cell was quenched with the gradient, and the glasses in the method's own check against measurements with the direct forces. The optical permittivity is from r²SCAN in VASP.", "check_against_measurements": {"summary": "This method failed its check, against internal photoemission from one group on 12 channels and photoemission from seven groups on silicon. Between channels, a change in the insulator's conduction edge over the channel's valence edge was 0.68 eV off (root mean square), where 0.5 was allowed and predicting no change gives 0.70. A change of insulator was 0.69 eV off for electrons, against 0.64, and 0.87 for holes, against 0.92. Without silica, both were about twice as far off as predicting no change. Against internal photoemission, the conduction edges of insulators other than silica lay 0.5 eV too low on silicon, on average, and 0.5 eV too high on germanium. Barriers for holes were 0.7 eV too high on average, and Al₂O₃'s and HfO₂'s on silicon 0.9 to 2.3 eV too high. Nine of the alloy channels weren't compared, SiGe among them. The channel's gap, which the barrier for electrons subtracts, is unchecked, as are the density, the permittivity and the bonds.", "properties": {}}, "caveats": ["By our own rule, a cell is partly crystallised if its cations' strongest Bragg peak is over half a perfect crystal's. Glassy ones have 0.15 to 0.4 of it, and some lie between.", "The hybrid's gaps of these glasses can miss those of real films by about 2 eV either way. Silica's is 9.9 eV against a measured 8.9 (Afanas'ev and Stesmans, 2000)."], "quench_ps": 13.8, "partly_crystallised": false, "density_g_cm3": 3.485, "optical_permittivity_zz": 3.941, "gap_ev": {"r2scan": 4.368, "hse06": 5.506, "dielectric_dependent_pbe0": 6.289, "dielectric_dependent_pbe0_with_vibrations": 6.127}, "cations": {"Al": {"anions_around": 4.5, "median_bond_angstrom": 1.802}, "Sc": {"anions_around": 5.711, "median_bond_angstrom": 2.098}}, "largest_force_left_ev_angstrom": 0.017, "structure_from_learned_potential": {"lattice_angstrom": [[11.044, 0.0, 0.0], [0.0, 11.044, 0.0], [0.0, 0.0, 11.044]], "sites_fractional": [["Sc", 0.6098, 0.764, 0.2878], ["O", 0.0212, 0.3449, 0.5353], ["Sc", 0.052, 0.5459, 0.8882], ["Sc", 0.5255, 0.4669, 0.6546], ["Al", 0.9668, 0.0519, 0.9258], ["Sc", 0.9492, 0.208, 0.2145], ["O", 0.0077, 0.1871, 0.8402], ["Sc", 0.3873, 0.1647, 0.0689], ["Sc", 0.1457, 0.0238, 0.1225], ["O", 0.9823, 0.6273, 0.2893], ["Sc", 0.1944, 0.4074, 0.1037], ["O", 0.3618, 0.5077, 0.0532], ["O", 0.7126, 0.787, 0.1386], ["O", 0.6146, 0.0779, 0.785], ["O", 0.5544, 0.5737, 0.2502], ["O", 0.695, 0.9109, 0.3403], ["O", 0.5388, 0.5628, 0.5053], ["Sc", 0.5032, 0.2197, 0.4653], ["O", 0.3431, 0.7055, 0.5908], ["O", 0.0891, 0.4971, 0.7092], ["Sc", 0.8941, 0.4924, 0.1505], ["Sc", 0.1837, 0.214, 0.8818], ["O", 0.7371, 0.6726, 0.4136], ["Al", 0.949, 0.7908, 0.7569], ["Sc", 0.8132, 0.9453, 0.1909], ["O", 0.4695, 0.8309, 0.1747], ["Sc", 0.0735, 0.9585, 0.3972], ["O", 0.6906, 0.0285, 0.0958], ["O", 0.2048, 0.5256, 0.4766], ["O", 0.8282, 0.0611, 0.6341], ["O", 0.3634, 0.2041, 0.8795], ["O", 0.782, 0.5803, 0.0319], ["Sc", 0.2456, 0.0952, 0.5655], ["O", 0.3428, 0.8929, 0.7724], ["Sc", 0.8635, 0.2904, 0.8957], ["O", 0.8964, 0.464, 0.8447], ["Sc", 0.7853, 0.009, 0.4549], ["Sc", 0.3312, 0.8789, 0.2896], ["Sc", 0.4897, 0.4085, 0.178], ["O", 0.4597, 0.797, 0.4077], ["O", 0.0668, 0.5479, 0.0765], ["O", 0.5546, 0.3457, 0.3444], ["Sc", 0.7068, 0.5098, 0.8747], ["Sc", 0.2276, 0.2228, 0.297], ["O", 0.0988, 0.7819, 0.7072], ["Sc", 0.0277, 0.4728, 0.3983], ["O", 0.648, 0.1238, 0.4915], ["O", 0.9377, 0.8114, 0.1042], ["Sc", 0.6944, 0.189, 0.6593], ["O", 0.181, 0.3991, 0.9178], ["O", 0.9291, 0.8539, 0.4149], ["O", 0.8186, 0.7977, 0.6673], ["O", 0.8988, 0.3245, 0.077], ["Sc", 0.4149, 0.875, 0.5656], ["Sc", 0.9845, 0.1812, 0.648], ["O", 0.1819, 0.2151, 0.6895], ["O", 0.3445, 0.4437, 0.6838], ["O", 0.5607, 0.8039, 0.6654], ["Sc", 0.203, 0.3732, 0.5945], ["Sc", 0.373, 0.6262, 0.424], ["Sc", 0.3703, 0.6928, 0.0903], ["O", 0.8404, 0.2947, 0.6869], ["O", 0.809, 0.1081, 0.9028], ["O", 0.5175, 0.5466, 0.8221], ["Sc", 0.3415, 0.4803, 0.8656], ["Sc", 0.1924, 0.8458, 0.8645], ["O", 0.4188, 0.06, 0.6084], ["O", 0.9434, 0.5925, 0.5237], ["O", 0.2157, 0.7792, 0.033], ["O", 0.3207, 0.061, 0.2117], ["O", 0.536, 0.2629, 0.0829], ["Sc", 0.9094, 0.4625, 0.6547], ["O", 0.4839, 0.0325, 0.9803], ["Sc", 0.7608, 0.9516, 0.781], ["Al", 0.8234, 0.7403, 0.0109], ["O", 0.9433, 0.9328, 0.8258], ["Sc", 0.6415, 0.1517, 0.9744], ["O", 0.193, 0.2116, 0.0722], ["Sc", 0.0865, 0.726, 0.1633], ["O", 0.946, 0.697, 0.8859], ["O", 0.2646, 0.6426, 0.8268], ["O", 0.9647, 0.0648, 0.0888], ["Sc", 0.1864, 0.6376, 0.6445], ["O", 0.2975, 0.2404, 0.4654], ["O", 0.2884, 0.6863, 0.265], ["Sc", 0.5858, 0.8802, 0.0344], ["O", 0.5554, 0.3004, 0.6135], ["O", 0.8334, 0.4367, 0.3141], ["O", 0.146, 0.0145, 0.932], ["O", 0.3337, 0.3341, 0.2087], ["Sc", 0.6892, 0.6951, 0.5958], ["O", 0.0915, 0.1093, 0.2857], ["O", 0.4756, 0.7539, 0.9543], ["Al", 0.898, 0.6981, 0.4094], ["O", 0.2604, 0.9386, 0.4578], ["O", 0.7201, 0.5365, 0.6833], ["Sc", 0.4357, 0.0569, 0.7993], ["O", 0.1456, 0.8824, 0.2437], ["O", 0.6863, 0.3341, 0.8937], ["O", 0.8588, 0.0892, 0.3145], ["Sc", 0.4421, 0.7258, 0.7872], ["O", 0.7255, 0.828, 0.911], ["O", 0.087, 0.3557, 0.2609], ["Sc", 0.6627, 0.4925, 0.3722], ["O", 0.0662, 0.0643, 0.5403]]}, "structure_after_r2scan": {"lattice_angstrom": [[10.971, 0.093, -0.084], [0.093, 11.007, -0.027], [-0.084, -0.027, 11.147]], "sites_fractional": [["Sc", 0.6098, 0.7656, 0.2876], ["O", 0.0203, 0.3445, 0.5357], ["Sc", 0.0497, 0.545, 0.8884], ["Sc", 0.5247, 0.4712, 0.6528], ["Al", 0.969, 0.0513, 0.9261], ["Sc", 0.9476, 0.209, 0.2149], ["O", 0.0072, 0.1853, 0.839], ["Sc", 0.3887, 0.1664, 0.071], ["Sc", 0.1477, 0.0267, 0.1212], ["O", 0.9823, 0.6265, 0.29], ["Sc", 0.1952, 0.4072, 0.1021], ["O", 0.3629, 0.506, 0.0543], ["O", 0.7135, 0.7868, 0.1396], ["O", 0.6125, 0.0788, 0.785], ["O", 0.5573, 0.5741, 0.2458], ["O", 0.6952, 0.9128, 0.339], ["O", 0.537, 0.5609, 0.501], ["Sc", 0.503, 0.2252, 0.4609], ["O", 0.3411, 0.7062, 0.589], ["O", 0.0874, 0.4958, 0.7105], ["Sc", 0.8962, 0.4936, 0.1507], ["Sc", 0.1832, 0.2161, 0.8818], ["O", 0.7357, 0.673, 0.4119], ["Al", 0.9487, 0.7889, 0.7578], ["Sc", 0.8148, 0.9434, 0.1911], ["O", 0.4679, 0.8333, 0.1764], ["Sc", 0.0674, 0.9648, 0.3912], ["O", 0.6924, 0.0296, 0.0953], ["O", 0.2035, 0.5237, 0.4783], ["O", 0.8267, 0.0596, 0.6359], ["O", 0.3641, 0.2086, 0.8818], ["O", 0.783, 0.5806, 0.0297], ["Sc", 0.2444, 0.096, 0.5623], ["O", 0.3422, 0.8912, 0.7774], ["Sc", 0.8637, 0.2898, 0.8977], ["O", 0.896, 0.461, 0.843], ["Sc", 0.7864, 0.0078, 0.4553], ["Sc", 0.3304, 0.8815, 0.2911], ["Sc", 0.4921, 0.409, 0.1763], ["O", 0.4602, 0.797, 0.4092], ["O", 0.0663, 0.5482, 0.0761], ["O", 0.5575, 0.3469, 0.3426], ["Sc", 0.7076, 0.5106, 0.8732], ["Sc", 0.2297, 0.2262, 0.2964], ["O", 0.099, 0.7751, 0.7122], ["Sc", 0.0275, 0.4711, 0.3994], ["O", 0.6458, 0.1234, 0.4908], ["O", 0.9379, 0.8101, 0.1026], ["Sc", 0.6912, 0.1887, 0.6593], ["O", 0.1821, 0.4007, 0.9176], ["O", 0.93, 0.8518, 0.4153], ["O", 0.8174, 0.7996, 0.6677], ["O", 0.9012, 0.3257, 0.076], ["Sc", 0.4139, 0.873, 0.567], ["Sc", 0.9823, 0.1793, 0.6489], ["O", 0.1817, 0.2132, 0.6901], ["O", 0.3412, 0.4502, 0.6842], ["O", 0.559, 0.7984, 0.6673], ["Sc", 0.2023, 0.3712, 0.5958], ["Sc", 0.3702, 0.6273, 0.4253], ["Sc", 0.3719, 0.6914, 0.0936], ["O", 0.8375, 0.2948, 0.6837], ["O", 0.8097, 0.1075, 0.9018], ["O", 0.5189, 0.545, 0.823], ["Sc", 0.3464, 0.4767, 0.8677], ["Sc", 0.1918, 0.8432, 0.8667], ["O", 0.4152, 0.0561, 0.6137], ["O", 0.938, 0.5896, 0.522], ["O", 0.2145, 0.7748, 0.0337], ["O", 0.3225, 0.063, 0.2126], ["O", 0.5386, 0.264, 0.0811], ["Sc", 0.9083, 0.4615, 0.6538], ["O", 0.4836, 0.0334, 0.9797], ["Sc", 0.7608, 0.9532, 0.7835], ["Al", 0.8222, 0.7406, 0.0095], ["O", 0.9463, 0.9303, 0.8282], ["Sc", 0.6415, 0.1518, 0.9723], ["O", 0.193, 0.2135, 0.0703], ["Sc", 0.0881, 0.7252, 0.1652], ["O", 0.9406, 0.6954, 0.8847], ["O", 0.2707, 0.6422, 0.828], ["O", 0.9655, 0.0669, 0.0878], ["Sc", 0.1922, 0.6315, 0.6503], ["O", 0.2983, 0.2418, 0.4658], ["O", 0.2875, 0.687, 0.2651], ["Sc", 0.584, 0.8813, 0.0377], ["O", 0.5525, 0.3038, 0.6107], ["O", 0.8352, 0.4335, 0.3109], ["O", 0.1474, 0.0146, 0.9341], ["O", 0.3376, 0.331, 0.2061], ["Sc", 0.6902, 0.6954, 0.5939], ["O", 0.0944, 0.1146, 0.2821], ["O", 0.4768, 0.751, 0.9599], ["Al", 0.8973, 0.6974, 0.4087], ["O", 0.2589, 0.9419, 0.4547], ["O", 0.7182, 0.5379, 0.6825], ["Sc", 0.4325, 0.0573, 0.8006], ["O", 0.144, 0.8859, 0.2414], ["O", 0.6857, 0.3342, 0.892], ["O", 0.8688, 0.0821, 0.3177], ["Sc", 0.4438, 0.7263, 0.7932], ["O", 0.7223, 0.8306, 0.9122], ["O", 0.0886, 0.3583, 0.2589], ["Sc", 0.664, 0.4932, 0.3699], ["O", 0.0633, 0.0659, 0.537]]}, "run_times": ["r²SCAN and HSE06 on the channel's crystal in our DFT code (8 atoms): 44 s on 16 vCPUs (Intel Xeon).", "melt and quench of the insulator on the channel with PET-MAD, 10 runs (234 atoms): 548 to 1,696 s each on 16 vCPUs (AMD EPYC, Intel Xeon).", "r²SCAN relaxation of the stack in our DFT code, 10 runs (234 atoms): 271 to 875 s each on 16 vCPUs (AMD EPYC, Intel Xeon).", "melt, quench and vibrations of the glass with PET-MAD, on its energy's gradient, 6 runs (105 atoms): 2,249 to 2,988 s each on 4 vCPUs (Intel Xeon).", "r²SCAN relaxation of the glass in our DFT code, 6 runs (105 atoms): 82 to 464 s each on 16 vCPUs (AMD EPYC, Intel Xeon).", "levels of the glass in our DFT code, once with HSE06 and twice with dielectric-dependent PBE0, 6 runs (105 atoms): 220 to 344 s each on 16 vCPUs (AMD EPYC)."]}